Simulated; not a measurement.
{"formula": "CdSiAsP", "space_group": "Cc", "property": "point defect", "of": {"defect": "As vacancy"}, "method": {"name": "HSE06 supercell at one k-point, with the atoms held where r²SCAN left them after a search in PBEsol, and corrected for its size", "program": "VASP 6.6.1, with our DFT code for the band gap and the permittivities, and pydefect 0.10.1 for the correction", "known_error": "Seven anion vacancies' levels were 0.5 eV from measured ones on average."}, "notes": ["Charges from +3 to −3 were calculated, in a supercell of 48 atoms whose images lie 10.6 Å apart. There, at one mean-value k-point, away from Γ, VASP relaxed 23 defect structures with PBEsol, and then, with r²SCAN, the best at each charge that the defect held. A relaxation stops, often at its first step in the second functional, once it is predicted to gain under 4 meV more in the first or 8 meV in the second, and that gain is counted. One that runs out of steps may have up to 50 meV left. The size correction (after Kumagai and Oba) uses a static permittivity of 12.5 to 13.2 by axis.", "Only the nearest neighbours are listed, so longer bonds may be left out.", "The remaining notes are on the crystal's structure and ground state.", "The gap in r²SCAN is typically 20 to 30% too narrow, by our tests."], "caution": "Some of these results are doubtful; see the notes after them.", "values": {"host_band_gap_eV": 1.82, "stable_charges": [3, 2, 1, 0, -1, -2], "transition_levels": [{"charges": "+3/+2", "above_valence_band_eV": 0.12, "below_conduction_band_eV": 1.7}, {"charges": "+2/+1", "above_valence_band_eV": 0.17, "below_conduction_band_eV": 1.65}, {"charges": "+1/0", "above_valence_band_eV": 0.68, "below_conduction_band_eV": 1.14}, {"charges": "0/-1", "above_valence_band_eV": 0.7, "below_conduction_band_eV": 1.11}, {"charges": "-1/-2", "above_valence_band_eV": 1.78, "below_conduction_band_eV": 0.04}]}, "structure": {"cell": {"a": 8.217, "b": 8.213, "c": 6.694, "beta": 127.05}, "sites": [["Cd", "4a", 0, 0.1332, 0], ["Si", "4a", 0.0128, 0.38, 0.5], ["As", "4a", 0.1545, 0.1443, 0.7493], ["P", "4a", 0.1121, 0.3991, 0.251]], "relaxed_in": "r²SCAN", "starting_structure": "a calculated one from the Open Quantum Materials Database"}, "ground_state": {"method": "r²SCAN", "program": "our DFT code", "energy_above_hull_meV_per_atom": 3, "magnetic_order": "none"}, "notes_on_the_results": {"notes": ["VASP then ran HSE06 on seven of the defect's structures and on the perfect cell, with the atoms held. Those are the states that were stable in r²SCAN or might become so, and the hybrid hasn't tested any other charge. The valence-band top is the perfect cell's highest level, moved by r²SCAN's step from its k-point to the true top, and the gap of 1.8 eV is HSE06's by our DFT code.", "As the Fermi level rises through the gap, the defect's charge goes from +3 to +2, then +1, then 0, then −1, then −2. (+3/+2) lies 0.12 eV above the valence-band top and 1.70 eV below the conduction-band bottom. (+2/+1) lies 0.17 eV above the valence-band top and 1.65 eV below the conduction-band bottom. (+1/0) lies 0.68 eV above the valence-band top and 1.14 eV below the conduction-band bottom. (0/−1) lies 0.70 eV above the valence-band top and 1.11 eV below the conduction-band bottom. (−1/−2) lies 1.78 eV above the valence-band top and 0.04 eV below the conduction-band bottom.", "Counting from the valence-band top, the study from r²SCAN's energies, in the same gap, has (+3/+2) at 0.04 eV; (+2/+1) at 0.10 eV; (+1/0) at 0.63 eV; (0/−1) at 0.73 eV; (−1/−2) at 1.69 eV.", "At a charge of +3, its 2 nearest Si (at first 2.36 Å away) move about 0.6 Å outwards, and its 2 nearest Cd (at first 2.65 Å away) move about 0.35 Å outwards. At a charge of +2, with one unpaired electron and 48% of the atoms' spin on one Si, its 2 nearest Si (at first 2.36 Å away) move by 0.1 to 0.5 Å outwards, and its 2 nearest Cd (at first 2.65 Å away) move about 0.35 Å outwards. At a charge of +1, its 2 nearest Si (at first 2.36 Å away) move about 0.1 Å inwards, and its 2 nearest Cd (at first 2.65 Å away) move about 0.3 Å outwards. At a charge of 0, with one unpaired electron and 66% of the atoms' spin on two Si, one As and two P, one Cd atom nearby moves 1.5 Å towards the site, and then has 2 Si at 2.82 to 2.86 Å, 1 P at 2.89 Å, 1 As at 2.93 Å and 2 Cd at 3.60 to 3.63 Å. At a charge of −1, one Cd atom nearby moves 1.7 Å towards the site, and then has 2 Si at 2.66 to 2.72 Å, 1 As at 2.98 Å, 1 P at 3.08 Å and 1 Cd at 3.47 Å.", "That near the valence-band top, and at so high a charge, (+3/+2) and (+2/+1) may not lie in the gap at all, given the error of the correction for the cell's size. That near the conduction-band bottom, and at so high a charge, (−1/−2) may not lie in the gap at all, given the error of the correction for the cell's size.", "The charges +2 and 0 are stable by 0.03 eV at most, which is within this method's error, so they may not all be stable."]}, "run_times": {"this_property": ["Our DFT code, r²SCAN single point (8 atoms, 60 k-points): 10 s on 4 vCPUs (AMD EPYC).", "Our DFT code, HSE06 single point with band energies (8 atoms, 80 k-points, bands at 4 k-points): 86 s on 16 vCPUs (AMD EPYC).", "Our DFT code, r²SCAN single point with band energies (8 atoms, 5×5×5 k-mesh, bands at 4 k-points): 13 s on 4 vCPUs (AMD EPYC).", "Our DFT code, r²SCAN DFPT Γ-point phonons, permittivity and Born charges with their ground state (8 atoms, 128 k-points, further k-points of its own for the field's response): 90 s on 16 vCPUs (AMD EPYC).", "pydefect, finite-size charge corrections, 33 runs: 2 to 5 s each on 4 vCPUs, summing to 76 s.", "Its runs, timed or not, include those on the perfect crystal, and the semilocal search for the defect's structures."]}}